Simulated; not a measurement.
{"formula": "Gd3CuSnS7", "space_group": "P6_3", "property": "orbital make-up of the electronic states", "method": {"name": "r²SCAN, with Löwdin's projections of the states", "program": "our DFT code", "known_error": "In our tests on 61 crystals, our DFT code and VASP agreed within 0.05 eV on a centre and 1 point on a share nine times in ten, but another choice of orbitals often changes a share by 10 to 60% of itself, and typically moves a centre by 0.1 eV, or by 0.3 for an early metal's d and 0.7 for a metal's p."}, "notes": ["Our DFT code projects the states on free atoms' orbitals, made orthogonal by Löwdin's method, and our own script averages over energy, so counts and shares are approximate.", "A shell's centre is the mean energy of the middle 80% of its filled states, over all its element's atoms, and its marks are the means around their 10% and 90% points. Its count includes its share of the bonds, so a formally empty shell has one too.", "r²SCAN puts Gd's filled 4f states about 3 eV too high, and its empty ones too low.", "Energies are from the valence-band top, and states are counted down to −12 eV, or −17 for Gd 5d, Sn 5s, Sn 5p and S 3p. A shell may have gaps between its marks, so its centre is a mean and needn't be a level. Weight in a distant band can pull a mark far out, and the centre too.", "The shares of the highest filled and the lowest empty state are means over any states that are degenerate with them. Those within 0.3 eV can differ, since a flatter band nearby can outweigh that state.", "The rest of the states lies in shells that aren't named, such as most elements' outer s, or in no orbital, as between the atoms. Most metals' empty p shells aren't projected on, so their neighbours' counts and shares take in part of that weight.", "The d shell of Gd is wide enough to take in part of the neighbours' states, so its weight in the filled states can be too high.", "These states are calculated without spin–orbit coupling, which would split Gd 4f and Sn 5p.", "The remaining notes are on the crystal's structure and ground state.", "The gap in r²SCAN is typically 20 to 30% too narrow, by our tests.", "r²SCAN can choose the wrong magnetic order, or give one to a crystal that really has none."], "caution": "The crystal's structure or ground state is in some doubt; see the notes after the results.", "structure": {"cell": {"a": 9.825, "c": 6.261}, "sites": [["Gd", "6c", 0.151, 0.3601, 0], ["Cu", "2a", 0, 0, 0.1086], ["Sn", "2b", "1/3", "2/3", 0.4331], ["S", "2b", "1/3", "2/3", 0.8132], ["S", "6c", 0.0836, 0.5622, 0.2573], ["S", "6c", 0.1133, 0.2588, 0.5777]], "relaxed_in": "r²SCAN", "starting_structure": "a calculated one from the Materials Project"}, "values": {"filled_shells": {"Gd 5d": {"electrons_per_atom": 1.8, "centre_eV": null, "lower_mark_eV": null, "upper_mark_eV": -1.0}, "Gd 4f": {"electrons_per_atom": 7.1, "centre_eV": -4.81, "lower_mark_eV": -4.9, "upper_mark_eV": -4.7}, "Cu 3d": {"electrons_per_atom": 9.7, "centre_eV": -1.71, "lower_mark_eV": -3.4, "upper_mark_eV": -0.4}, "Sn 5s": {"electrons_per_atom": 1.2, "centre_eV": -8.68, "lower_mark_eV": -13.7, "upper_mark_eV": -5.3}, "Sn 5p": {"electrons_per_atom": 1.9, "centre_eV": null, "lower_mark_eV": null, "upper_mark_eV": -2.3}, "S 3p": {"electrons_per_atom": 4.7, "centre_eV": -2.61, "lower_mark_eV": -4.6, "upper_mark_eV": -0.9}}, "shares_within_0.3_eV_of_the_valence_band_top_percent": {"S 3p": 55, "Cu 3d": 33, "Gd 5d": 7, "Gd 4f": 2, "the rest": 2}, "shares_within_0.3_eV_of_the_conduction_band_bottom_percent": {"Gd 4f": 34, "S 3p": 23, "Sn 5s": 19, "Gd 5d": 14, "Sn 5p": 2, "the rest": 8}, "shares_of_the_highest_filled_state_percent": {"S 3p": 63, "Cu 3d": 29, "Gd 5d": 4, "Gd 4f": 2, "the rest": 2}, "shares_of_the_lowest_empty_state_percent": {"S 3p": 25, "Sn 5s": 25, "Gd 4f": 22, "Gd 5d": 14, "Sn 5p": 3, "the rest": 10}, "other_spins_edge_below_the_valence_band_top_eV": 0.04, "other_spins_edge_above_the_conduction_band_bottom_eV": 0.02, "top_and_bottom_have_opposite_spins": true}, "ground_state": {"method": "r²SCAN", "program": "our DFT code", "energy_above_hull_meV_per_atom": 0, "magnetic_order": "ferrimagnetic", "kind_of_order_is_decided_in_this_method": false}, "notes_on_the_results": {"notes": ["Part of Gd 5d lies far down, among the s bands, which pull its lower mark down to −12.2 eV, and can pull its centre too, which comes out at −3.77 eV, so neither is given as a value.", "Part of Sn 5p lies far down, among the s bands, which pull its lower mark down to −12.7 eV, and can pull its centre too, which comes out at −6.28 eV, so neither is given as a value.", "The remaining notes are on the crystal's structure and ground state.", "The magnetic order is undecided, since the lowest states are too close to rank with confidence."]}, "run_times": {"this_property": ["Our DFT code, r²SCAN single point with density of states (24 atoms, 36 k-points, 441-point k-mesh for the density of states, spin-polarised): 6.4 min on 16 vCPUs (AMD EPYC)."]}}